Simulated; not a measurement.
{"material": "amorphous SiO₂/largely crystalline HfO₂ with an oxide layer of 75% Sn and 25% Mg", "family": "dipole layers between amorphous silica and largely crystalline hafnia", "design": {"dopant": "Sn", "codopant": "Mg", "share": 25}, "added_cations_1e14_per_cm2": {"Mg": 1.81, "Sn": 5.44}, "method": "Learned potentials made this structure. NEP89 quenched the two films, and PET-MAD relaxed them, and then, with every mass set to 25 u, melted the middle of the stack at 5000 K, held it at 3200 K for 4.5 ps, cooled it to 1400 K in 9 ps and then to 100 K, and relaxed it. r²SCAN at 500 eV (PAW, Γ point, dipole correction) then relaxed it for up to 12 steps, towards 0.12 eV/Å. Atoms tagged 0 stayed where the potentials put them, and those tagged 2 moved as one body. The undoped stacks' and crystalline oxides' values were calculated beforehand in the DFT code, with the same PAW files. A threshold shift is the vacuum step of a blank, which is the same stack with a layer of HfO₂, less this stack's.", "check_against_measurements": "This method missed its check: for six elements, differences between mean shifts were 0.32 V off, where 0.25 was allowed and predicting no change gives 0.44. That supports a large change's direction, and not its size. The other quantities are unchecked. No measured shift was compared for Sn.", "limits": "There is no silicon channel, gate metal or fixed charge, and the layer was put at the interface by hand. The potentials have no explicit long-range electrostatics. PET-MAD's energies favour large dipoles more than r²SCAN's do, so it probably exaggerates differences between layers. The slab's free faces can set its gap. The melt's height is fixed by an assumed volume for each oxide, which the added thickness mostly repeats.", "note": "This is one small glass. Its step scatters from glass to glass by 0.6 to 1.2 V, depending on the layer, so only the mean of many is a prediction. A state's shares are as the DFT code divides it among the atoms, and another division would give other shares.", "zero_of_the_shifts": "The blank only adds HfO₂ to HfO₂, which should shift nothing, yet its vacuum step lies 0.26 ± 0.05 V from that of the stack with no layer, for an unknown cause. So the zero of these shifts is unsure by about that much, and those from the blank were mostly more negative than the measured ones. This layer's mean shift is negative from the blank and positive from the stack with no layer, so the calculation doesn't show which way it moves a threshold.", "threshold_shift_of_all_cells_V": {"mean": -0.098, "standard_error": 0.077, "cells": 116, "mean_from_the_stack_with_no_layer": 0.179}, "left_out_of_the_mean_because": "the gap was under 0.2 eV", "r2SCAN": {"vacuum_step_hafnia_less_silica_eV": -0.974, "slab_gap_eV": 0.124, "highest_filled_state_shares": {"Si": 0.0, "O": 0.85, "Hf": 0.04, "Sn": 0.11, "Mg": 0.0}, "lowest_empty_state_shares": {"Si": 0.01, "O": 0.66, "Hf": 0.02, "Sn": 0.31, "Mg": 0.0}, "threshold_shift_V": -0.642, "largest_force_left_eV_per_angstrom": 1.063, "dopants": {"Mg": {"effective_coordination_number": 4.35, "oxygen_bond_angstrom": 2.01, "share_of_its_oxygens_on_Si": 0.0, "share_of_its_oxygens_on_Hf": 0.89}, "Sn": {"effective_coordination_number": 4.72, "oxygen_bond_angstrom": 2.027, "share_of_its_oxygens_on_Si": 0.35, "share_of_its_oxygens_on_Hf": 0.5}}, "Si_O_Si_bridges": 43, "oxygens_on_one_Si": 10, "O_O_bonds": 0}, "structure_from_the_learned_potentials": {"cell_angstrom": [10.5, 10.5, 29.0], "elements": "Si O Si O O O O O O Si O O O O Si Si O Si O Si O O O O Si O Si Si O O Si O O Si Si Si O O O Si O Si O O O Si Si Si Si O O O O O O O O O O O Si Si O O Si O O Si O O O O Hf O O O O O O O O O O O Hf Hf Hf O Hf O O O O O Hf Hf O O Hf O Hf O O O Hf O O O O Hf Hf O O Hf O O O O Hf Hf O O Hf Hf O O Hf O O Hf O O O Hf Hf O O O Hf O Hf O Hf O Sn O O O O Sn Mg O Mg O Sn O Sn O O O Sn O O O O Sn", "tags": "1110101011001010111000011000011000001001101011011110011011100010000111001111212221121112122211122121222212112221222121112112111221111221122122221111111111111111111111", "positions_angstrom": [[4.834, 9.601, 11.721], [10.333, 1.135, 10.356], [1.302, 8.54, 10.786], [9.895, 1.526, 6.236], [9.72, 9.217, 14.349], [2.95, 8.216, 5.514], [4.079, 8.99, 13.012], [3.954, 6.67, 8.938], [8.912, 3.334, 12.71], [10.414, 0.507, 11.873], [7.539, 0.433, 5.467], [5.524, 9.154, 5.439], [1.482, 7.262, 11.739], [8.316, 4.594, 7.879], [7.791, 9.562, 11.465], [4.426, 3.384, 8.762], [3.505, 2.714, 12.756], [7.23, 4.626, 9.106], [2.141, 2.191, 10.52], [0.412, 2.685, 6.779], [1.203, 8.597, 7.425], [1.874, 0.763, 8.403], [1.94, 2.366, 6.362], [7.47, 6.143, 9.715], [8.342, 6.465, 11.071], [10.326, 4.081, 6.214], [7.068, 9.426, 5.909], [8.041, 10.284, 8.508], [0.317, 2.795, 8.408], [5.01, 8.714, 10.349], [0.317, 8.332, 15.197], [9.375, 7.399, 7.459], [2.1, 6.208, 7.008], [9.219, 7.242, 5.842], [4.06, 9.236, 6.168], [2.875, 1.327, 7.213], [0.424, 1.423, 13.06], [3.12, 4.274, 8.433], [8.546, 5.795, 5.516], [7.576, 3.98, 12.087], [6.39, 9.745, 12.205], [1.636, 7.568, 6.235], [8.281, 8.035, 11.414], [5.764, 4.244, 8.408], [7.489, 3.7, 10.45], [3.582, 2.095, 11.29], [8.265, 1.59, 6.344], [3.976, 8.286, 9.186], [0.97, 5.81, 11.185], [4.567, 2.949, 10.309], [7.588, 10.169, 10.0], [0.289, 7.352, 5.309], [3.415, 0.221, 6.169], [9.846, 5.86, 11.018], [2.573, 8.789, 9.825], [9.588, 9.929, 8.173], [6.291, 3.684, 13.001], [4.167, 0.559, 11.384], [8.876, 10.5, 12.226], [7.849, 1.303, 7.923], [10.303, 8.498, 8.222], [2.657, 5.803, 8.482], [1.517, 5.787, 9.632], [7.112, 9.356, 7.541], [8.732, 4.411, 6.335], [4.313, 8.902, 7.719], [8.168, 8.371, 5.307], [1.032, 1.735, 9.44], [0.97, 9.792, 11.714], [0.052, 8.224, 9.779], [4.19, 2.051, 7.859], [7.878, 3.098, 5.843], [8.586, 5.888, 16.099], [4.348, 3.101, 18.798], [2.763, 8.778, 18.821], [2.532, 5.957, 17.799], [0.726, 4.264, 23.692], [0.708, 5.804, 20.115], [4.228, 4.264, 23.692], [0.727, 9.513, 23.692], [9.479, 1.855, 21.682], [6.471, 0.543, 14.58], [0.499, 9.004, 16.65], [7.727, 9.512, 23.691], [7.577, 9.809, 18.528], [4.08, 4.669, 17.247], [6.167, 6.746, 19.451], [4.229, 9.513, 23.692], [2.322, 6.986, 19.527], [5.978, 9.83, 21.872], [5.976, 1.857, 21.683], [9.479, 9.83, 21.871], [7.959, 8.256, 19.654], [2.303, 3.493, 17.385], [1.06, 4.85, 16.583], [2.477, 8.362, 23.263], [4.224, 7.073, 23.63], [7.624, 6.813, 17.575], [9.478, 3.113, 23.265], [0.479, 2.948, 19.053], [4.228, 5.698, 22.162], [7.73, 4.264, 23.693], [7.73, 7.071, 23.632], [4.229, 1.823, 23.639], [9.457, 6.741, 19.43], [2.477, 4.582, 21.874], [1.493, 4.711, 12.213], [4.746, 6.365, 15.954], [9.479, 4.577, 21.87], [5.978, 3.113, 23.266], [9.479, 8.362, 23.263], [7.621, 0.639, 20.116], [0.728, 7.071, 23.636], [4.229, 0.451, 22.166], [2.472, 7.108, 21.678], [4.196, 6.281, 20.091], [0.729, 1.822, 23.638], [5.954, 0.572, 18.058], [5.88, 5.042, 14.434], [0.988, 9.796, 18.387], [2.48, 1.86, 21.684], [4.279, 0.765, 20.058], [9.483, 1.804, 19.527], [2.478, 3.115, 23.267], [0.78, 0.612, 20.035], [5.658, 8.46, 18.331], [2.394, 2.21, 19.105], [5.979, 4.58, 21.874], [5.979, 7.106, 21.68], [5.904, 1.958, 19.463], [7.788, 5.682, 20.097], [9.69, 4.073, 15.87], [10.017, 5.763, 17.71], [7.729, 0.448, 22.165], [0.727, 5.7, 22.162], [9.428, 0.203, 18.243], [4.178, 5.906, 13.353], [7.728, 1.821, 23.634], [0.729, 0.45, 22.166], [5.639, 5.33, 18.205], [7.73, 5.697, 22.163], [9.481, 7.106, 21.68], [5.978, 8.363, 23.262], [2.479, 9.834, 21.875], [4.465, 0.253, 14.619], [7.094, 6.802, 14.892], [4.564, 8.872, 15.61], [4.374, 3.931, 15.288], [7.836, 2.681, 18.597], [6.128, 7.8, 16.419], [8.126, 2.904, 16.665], [9.014, 1.599, 15.419], [4.212, 10.026, 18.466], [10.194, 6.819, 15.279], [8.24, 10.343, 14.905], [7.631, 5.635, 12.274], [10.094, 2.814, 14.198], [7.177, 4.359, 15.798], [2.259, 5.74, 15.171], [2.492, 0.691, 17.909], [3.447, 7.418, 14.537], [1.762, 8.41, 14.464], [1.358, 3.43, 14.837], [7.601, 9.285, 16.494], [0.386, 8.171, 19.373], [2.82, 4.304, 13.74]]}, "structure_after_r2SCAN": {"cell_angstrom": [10.5, 10.5, 29.0], "elements": "Si O Si O O O O O O Si O O O O Si Si O Si O Si O O O O Si O Si Si O O Si O O Si Si Si O O O Si O Si O O O Si Si Si Si O O O O O O O O O O O Si Si O O Si O O Si O O O O Hf O O O O O O O O O O O Hf Hf Hf O Hf O O O O O Hf Hf O O Hf O Hf O O O Hf O O O O Hf Hf O O Hf O O O O Hf Hf O O Hf Hf O O Hf O O Hf O O O Hf Hf O O O Hf O Hf O Hf O Sn O O O O Sn Mg O Mg O Sn O Sn O O O Sn O O O O Sn", "tags": "1110101011001010111000011000011000001001101011011110011011100010000111001111212221121112122211122121222212112221222121112112111221111221122122221111111111111111111111", "positions_angstrom": [[4.878, 9.712, 11.532], [10.325, 1.065, 10.303], [1.291, 8.476, 10.802], [9.895, 1.526, 6.236], [9.562, 9.451, 14.259], [2.95, 8.216, 5.514], [3.893, 9.275, 12.745], [3.954, 6.67, 8.938], [8.729, 3.228, 12.638], [10.369, 0.454, 11.819], [7.539, 0.433, 5.467], [5.524, 9.154, 5.439], [1.446, 7.176, 11.742], [8.316, 4.594, 7.879], [7.777, 9.487, 11.404], [4.426, 3.384, 8.762], [3.39, 2.47, 12.818], [7.217, 4.63, 9.067], [2.12, 2.161, 10.519], [0.412, 2.685, 6.779], [1.203, 8.597, 7.425], [1.874, 0.763, 8.403], [1.94, 2.366, 6.362], [7.436, 6.137, 9.699], [8.32, 6.409, 11.048], [10.326, 4.081, 6.214], [7.068, 9.426, 5.909], [8.041, 10.284, 8.508], [0.317, 2.795, 8.408], [5.063, 8.717, 10.27], [-0.062, 8.303, 15.004], [9.375, 7.399, 7.459], [2.1, 6.208, 7.008], [9.219, 7.242, 5.842], [4.06, 9.236, 6.168], [2.875, 1.327, 7.213], [0.357, 1.411, 12.975], [3.12, 4.274, 8.433], [8.546, 5.795, 5.516], [7.45, 3.933, 11.986], [6.389, 9.635, 12.215], [1.636, 7.568, 6.235], [8.307, 7.984, 11.41], [5.764, 4.244, 8.408], [7.46, 3.66, 10.367], [3.574, 2.111, 11.242], [8.265, 1.59, 6.344], [3.97, 8.276, 9.165], [0.927, 5.734, 11.164], [4.49, 3.117, 10.358], [7.512, 10.116, 9.972], [0.289, 7.352, 5.309], [3.415, 0.221, 6.169], [9.81, 5.799, 10.983], [2.589, 8.761, 9.877], [9.588, 9.929, 8.173], [6.077, 3.668, 12.781], [4.379, 0.688, 11.102], [8.788, 10.52, 12.141], [7.849, 1.303, 7.923], [10.303, 8.498, 8.222], [2.657, 5.803, 8.482], [1.513, 5.756, 9.632], [7.112, 9.356, 7.541], [8.732, 4.411, 6.335], [4.313, 8.902, 7.719], [8.168, 8.371, 5.307], [1.017, 1.72, 9.42], [0.903, 9.717, 11.734], [0.058, 8.194, 9.772], [4.19, 2.051, 7.859], [7.878, 3.098, 5.843], [8.394, 5.814, 15.832], [4.264, 3.075, 18.767], [2.618, 8.57, 18.29], [2.251, 5.608, 17.71], [0.616, 4.18, 23.362], [0.568, 5.716, 19.78], [4.118, 4.18, 23.362], [0.617, 9.429, 23.362], [9.369, 1.771, 21.353], [6.026, 0.617, 14.451], [0.099, 8.694, 16.557], [7.618, 9.428, 23.362], [7.443, 9.767, 18.152], [3.917, 4.529, 17.166], [6.088, 6.687, 19.145], [4.119, 9.428, 23.362], [2.196, 6.911, 19.256], [5.868, 9.746, 21.542], [5.866, 1.773, 21.353], [9.369, 9.745, 21.542], [7.859, 8.218, 19.259], [2.409, 3.155, 17.204], [0.755, 4.312, 16.829], [2.367, 8.278, 22.933], [4.114, 6.988, 23.3], [7.295, 6.731, 17.241], [9.369, 3.029, 22.935], [0.182, 2.951, 18.303], [4.118, 5.613, 21.832], [7.62, 4.179, 23.363], [7.62, 6.987, 23.303], [4.119, 1.739, 23.309], [9.374, 6.748, 19.182], [2.368, 4.498, 21.544], [1.357, 4.568, 12.19], [4.37, 6.361, 16.045], [9.369, 4.493, 21.54], [5.868, 3.028, 22.936], [9.369, 8.278, 22.934], [7.527, 0.56, 19.771], [0.618, 6.987, 23.306], [4.12, 0.366, 21.837], [2.362, 7.024, 21.349], [4.098, 6.207, 19.716], [0.619, 1.738, 23.308], [5.83, 0.546, 17.739], [5.615, 4.994, 14.174], [0.845, 9.666, 18.085], [2.37, 1.776, 21.354], [4.093, 0.657, 19.693], [9.331, 1.729, 19.191], [2.368, 3.03, 22.937], [0.699, 0.678, 19.649], [5.513, 8.431, 18.053], [2.376, 1.962, 18.879], [5.869, 4.496, 21.544], [5.869, 7.022, 21.35], [5.836, 1.887, 19.2], [7.718, 5.66, 19.768], [9.441, 3.97, 15.713], [9.788, 5.766, 17.405], [7.619, 0.363, 21.835], [0.618, 5.615, 21.833], [9.291, 0.149, 17.915], [3.793, 5.852, 13.401], [7.618, 1.737, 23.304], [0.62, 0.366, 21.836], [5.64, 5.101, 18.016], [7.62, 5.613, 21.833], [9.371, 7.021, 21.351], [5.868, 8.278, 22.932], [2.369, 9.75, 21.545], [4.179, 0.054, 14.355], [6.664, 6.767, 14.6], [4.165, 8.823, 15.424], [4.186, 3.876, 15.181], [7.656, 2.638, 18.336], [5.856, 7.762, 16.134], [7.761, 2.857, 16.4], [8.611, 1.564, 15.167], [4.074, 9.891, 18.109], [9.647, 6.908, 14.788], [7.87, 10.372, 14.526], [7.572, 5.572, 12.227], [9.893, 2.697, 14.104], [6.933, 4.342, 15.511], [1.797, 5.456, 15.18], [2.395, 0.504, 17.594], [2.93, 7.101, 14.759], [1.471, 8.323, 14.412], [1.159, 3.083, 14.914], [7.323, 9.229, 16.104], [0.343, 8.182, 19.277], [2.542, 4.089, 13.796]]}, "run_times": ["melt and quench of 2 cells with the learned potential PET-MAD, 64 runs (166 atoms): 2,126 to 6,181 s each on 4 vCPUs (AMD EPYC, Intel Xeon).", "r²SCAN relaxation, 127 runs (166 atoms): 137 to 1,280 s each on 16 vCPUs (AMD EPYC, Intel Xeon).", "HSE06 single point, 4 runs (166 atoms): 487 to 764 s each on 16 vCPUs (AMD EPYC, Intel Xeon)."]}